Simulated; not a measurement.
{"formula": "HoPtAl", "space_group": "Pnma", "property": "electron–phonon coupling and superconductivity", "method": {"name": "Harmonic phonons and their coupling to the electrons by linear response in r²SCAN, without spin–orbit coupling, and then the isotropic Eliashberg equations, with an assumed μ* of 0.13, the conventional value (arXiv:cond-mat/9604124), which we take at the phonons' root mean square energy", "program": "our DFT code", "known_error": "In our tests on 39 superconductors it gave 0.3 to 5.5 times the measured transition temperature, and typically 1.3 times, on 20 its λ was typically 1.5 times the value inferred from experiment, and a few metals that hardly superconduct, or don't, got transitions of up to 12 K, but no crystal in those tests has 4f moments."}, "notes": ["The mesh of phonons stands for a supercell 12 Å wide. The electrons' smearing of 0.4 eV, with which the phonons were calculated, can hide a weak charge-density wave. For the sums over the Fermi surface, the phonons and their coupling were interpolated onto a much denser mesh.", "With an eighth of the points on the mesh for the Fermi surface, λ comes out within 1%, and the transition within 0.1 K. The full mesh's density of states is within 3% of the converged one. The phonons' own mesh wasn't refined. At q = (0, 0, 0.5), q = (0, 0.5, 0.5), q = (0.5, 0, 0.5) and q = (0.5, 0.5, 0.5) in the reciprocal axes of the cell that is given, where a distortion would double the primitive cell, the phonons are merely interpolated, so an instability there could be missed.", "The 4f moments of Ho, which would break the pairs and could remove any transition, are left out. Spin–orbit coupling is left out, which may matter with Pt.", "A transition temperature of zero means that none was found down to 0.1 K.", "Our own script gets the gap at 0 K, which is Δ and not 2Δ, from the isotropic transition by Mitrović's fit, the coherence length from that gap, and the penetration depth from λ and the plasma energy, as means over directions for a crystal without defects.", "The remaining notes are on the crystal's structure and ground state.", "Ho is calculated as trivalent, with its 4f electrons held in the core, so their moment and levels are left out. Its PAW file is pslibrary's, regenerated with an added f projector that was set by agreement with VASP.", "The ground state's values with spin–orbit coupling are our DFT code's without it, plus the changes that VASP finds in r²SCAN, since our DFT code can't add it with our PAW files that hold 4f electrons in the core."], "caution": "Some of these results are doubtful; see the notes after them.", "values": {"electron_phonon_coupling_lambda": 0.37, "lambda_by_the_element_that_moves": {"Ho": 0.14, "Pt": 0.16, "Al": 0.07}, "three_lowest_branches_share_of_lambda_percent": 28, "most_strongly_coupled_share_of_the_zone_that_gives_half_of_lambda_percent": 42, "superconducting_temperature_without_4f_moments_K": 0.11, "superconducting_temperature_at_other_mu_star_without_4f_moments_K": {"0.10": 0.29, "0.16": 0}, "superconducting_temperature_anisotropic_without_4f_moments_K": 0.13, "superconducting_temperature_by_mcmillans_formula_without_4f_moments_K": 0.13, "superconducting_temperature_by_allen_and_dynes_formula_without_4f_moments_K": 0.13, "superconducting_gap_without_4f_moments_meV": 0.016, "london_penetration_depth_without_4f_moments_nm": 63, "coherence_length_without_4f_moments_nm": 4500, "sommerfeld_coefficient_with_phonon_enhancement_mJ_per_K2_per_mol_of_formula_units": 4.1, "states_of_both_spins_at_fermi_level_per_eV_per_atom": 0.42, "plasma_energy_eV": 3.7, "root_mean_square_fermi_speed_1e6_m_per_s": 0.48, "coupling_weighted_logarithmic_mean_phonon_energy_meV": 11, "coupling_weighted_root_mean_square_phonon_energy_meV": 16, "lambda_times_mean_square_phonon_energy_meV2": 100, "phonon_energy_below_which_half_of_lambda_lies_meV": 11, "highest_phonon_energy_meV": 38}, "structure": {"cell": {"a": 6.84, "b": 4.39, "c": 7.7}, "sites": [["Ho", "4c", 0.0294, 0.25, 0.181], ["Pt", "4c", 0.2714, 0.25, 0.8828], ["Al", "4c", 0.144, 0.25, 0.5634]], "relaxed_in": "r²SCAN", "starting_structure": "a calculated one from the Materials Project"}, "ground_state": {"method": "r²SCAN", "program": "our DFT code", "energy_above_hull_meV_per_atom": 0, "magnetic_order_without_4f_moments": "none"}, "notes_on_the_results": {"notes": ["The anisotropic transition temperature is from equations that let the gap vary over the Fermi surface, and follow the density of states away from the Fermi level. At a quarter of that temperature, the middle 90% of the states at the Fermi level have gaps of 0.013 to 0.023 meV, a spread of 53% of their mean. With a transition under 1 K, that spread is unsure, and isn't among the values.", "The remaining notes are on the crystal's structure and ground state.", "Learned potentials relaxed some other structures of this formula and put them higher, and DFT didn't calculate them, so one may still be lower."]}, "run_times": {"this_property": ["Our DFT code, r²SCAN single point (12 atoms, 54 k-points): 9 s on 4 vCPUs (AMD EPYC).", "Our DFT code, r²SCAN single point (12 atoms, 400 k-points): 15 s on 16 vCPUs (Intel Xeon).", "Our DFT code, r²SCAN relaxation (12 atoms, 168 k-points, 3 steps): 9 s on 16 vCPUs (Intel Xeon).", "Our DFT code, r²SCAN DFPT electron–phonon coupling with its ground state, Boltzmann resistivity and Eliashberg equations (12 atoms, 216 k-points, 8-point q-mesh, 4,096-point fine k- and q-mesh): 47 min on 60 vCPUs (AMD EPYC).", "Together these used 47 vCPU-hours."]}}